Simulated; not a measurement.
{"formula": "Ba2Mg12Si7", "space_group": "P-6", "property": "refractive index and optical absorption", "method": {"name": "r²SCAN by independent particles, moved to HSE06's gap, without excitons, local fields, phonons or spin–orbit coupling", "program": "dft"}, "caution": "Some of these results are doubtful; see the notes after them.", "values": {"refractive_index_at_589_nm": null, "onset_of_direct_absorption_at_1_per_μm_eV": null}, "structure": {"cell": {"a": 11.01, "c": 4.378}, "sites": [["Ba", "1a", 0, 0, 0], ["Ba", "1d", "1/3", "2/3", 0.5], ["Mg", "3j", 0.0935, 0.3891, 0], ["Mg", "3j", 0.3913, 0.2141, 0], ["Mg", "3k", 0.0506, 0.7616, 0.5], ["Mg", "3k", 0.5436, 0.1187, 0.5], ["Si", "1e", "2/3", "1/3", 0], ["Si", "3j", 0.0771, 0.6318, 0], ["Si", "3k", 0.2615, 0.0414, 0.5]], "relaxed_in": "r²SCAN", "starting_structure": "a guess, made by putting other elements into another crystal's structure, and relaxing or resizing it with learned potentials"}, "ground_state": {"method": "r²SCAN", "program": "dft", "energy_above_hull_meV_per_atom": 4, "magnetic_order": "none"}, "notes_on_the_results": {"notes": ["The unshifted direct gap is under 0.15 eV. The dipoles grow as one over that gap, and a shift doesn't shrink them, so the absorption near the edge can be far too high. So none of the figures in these notes is given as a value.", "Optical spectrum by independent particles, in the DFT code with r²SCAN, without excitons, local fields, phonons or spin–orbit coupling. Every transition is moved up by 0.10 eV, which makes the least direct gap 0.22 eV, as in HSE06. The band gap in HSE06 is 0.18 eV, and without phonons nothing is absorbed between the two.", "The transition across r²SCAN's least direct gap, at Γ, is forbidden or nearly so: its Kane energy 2|p|²/m is under 0.01 eV. The first one at that point whose mean Kane energy is 1 eV or more lies 1.58 eV higher.", "Averaged over polarisations, absorption reaches 1 per μm (10⁴ cm⁻¹) at 0.71 eV, which is 0.53 eV above the band gap of 0.18 eV, and 10 per μm at 1.45 eV. At 589 nm (2.10 eV) it is 50 per μm. Direct absorption that is under 1 per μm, but can still matter in a thick piece, begins at the least direct gap of 0.22 eV.", "Some polarisation reaches 1 per μm at 0.67 eV, and at 1.04 eV all of them do, a spread of 0.37 eV. By axis, it is first reached at 1.04 eV across c and 0.67 eV along c. In between, the strongest absorption falls back to 0.60 per μm, at 0.86 eV.", "Up to 7 eV, the mean ε₂, smoothed by 0.1 eV, has a peak of 31 at 2.9 eV.", "With the ions held, the mean permittivity is 19.00 in the static limit, for a long-wave index of 4.36 and a birefringence of 0.026. At 589 nm the mean refractive index is 5.50 (5.08 across c and 6.31 along c), with a birefringence of 1.225. That photon's energy lies above the direct gap, so the index there is the real part of a complex one, and can change fast with the wavelength. The mean index doesn't rise from 656 nm to 486, where it is 5.84 and 4.60, so it has no Abbe number.", "Sunlight (AM1.5G) offers 69.0 mA/cm² above the band gap of 0.18 eV, of which a film 500 nm thick on a mirror, with no reflection at its front, absorbs 55.5. With only the radiative loss of a perfect absorber with that gap, the film's efficiency would be 0.7%.", "The remaining notes are on the crystal's structure and ground state.", "Learned potentials relaxed some other structures of this formula and put them higher, and DFT didn't calculate them, so one may still be lower.", "In r²SCAN, a gap as narrow as this crystal's is often half the real one, or less."], "on_the_method": {"known_error": "Our tests don't cover a spectrum that fails its checks."}}, "run_times": {"this_property": ["HSE06 single point with band energies, 3 runs (21 atoms, 54 k-points): from 45 s (bands at 2 k-points) to 60 s (bands at 3 k-points) on 32 vCPUs (AMD EPYC), summing to 2.8 min.", "r²SCAN single point with independent-particle optics (21 atoms, 128 k-points, 181 bands, k·p interpolation between the k-points): 52 s on 16 vCPUs (AMD EPYC).", "r²SCAN single point with independent-particle optics (21 atoms, 128 k-points, 1 k-point for the optics, 36 empty bands): 17 s on 16 vCPUs (AMD EPYC).", "Together these used 1.8 vCPU-hours."]}}